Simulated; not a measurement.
{"formula": "Sr3CaSb2", "space_group": "Immm", "property": "band gap", "method": {"name": "HSE06, without phonons or spin–orbit coupling, but for the values that name the coupling", "program": "dft", "known_error": "In our tests on 27 semiconductors to which it gave under 1 eV, HSE06 missed the measured gap by 0.2 eV on average."}, "notes": ["HSE06's band edges were sought on its k-mesh, at points where the ground state's bands lie at or near their edges, and where its own levels pointed to a narrower gap. So a place that symmetry doesn't fix is usually taken from those bands, and is only rough.", "The change that spin–orbit coupling makes to the gap is from HSE06 made self-consistent with it.", "Coordinates of k are in the reciprocal axes of the conventional cell."], "caution": "Some of these results are doubtful; see the notes after them.", "values": {"band_gap_eV": 0.29, "gap_type": "indirect, but nearly direct", "valence_top_at": "near k = (0.49, 0.41, 0.54)", "conduction_bottom_at": "zone-boundary point k = (0.5, 0.5, 0.5)", "least_direct_gap_eV": 0.3, "least_direct_gap_at": "zone-boundary point k = (0.5, 0.5, 0.5)", "band_gap_with_spin_orbit_eV": 0.29, "least_direct_gap_with_spin_orbit_eV": 0.3}, "structure": {"cell": {"a": 4.932, "b": 4.966, "c": 17.505}, "sites": [["Sr", "2a", 0, 0, 0], ["Sr", "4j", 0.5, 0, 0.1761], ["Ca", "2c", 0.5, 0.5, 0], ["Sb", "4j", 0.5, 0, 0.3668]], "relaxed_in": "r²SCAN+rVV10", "starting_structure": "a calculated one from the Alexandria database"}, "ground_state": {"method": "r²SCAN+rVV10", "program": "dft", "energy_above_hull_meV_per_atom": 26, "band_gap_eV": 0.0, "band_gap_with_spin_orbit_eV": 0.0, "magnetic_order": "none"}, "notes_on_the_results": {"notes": ["At their nearest, the two edges' k-points lie 0.11 Å⁻¹ apart.", "In so narrow a gap the coupling may have inverted the bands, which this calculation doesn't check."]}, "run_times": {"this_property": ["HSE06 single point with band energies, 6 runs (6 atoms): from 11 s (32 k-points, bands at 5 k-points) to 16 s (64 k-points, bands at 5 k-points) on 16 vCPUs (AMD EPYC), summing to 83 s.", "HSE06+SOC single point with band energies, 3 runs (6 atoms, 64 k-points): from 94 s (bands at 5 k-points) to 2.0 min (bands at 3 k-points) on 16 vCPUs (AMD EPYC), summing to 5.2 min.", "Together these used 1.8 vCPU-hours."]}}